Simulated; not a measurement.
{"formula": "YMnInSe3", "space_group": "P2_1/m", "property": "lattice thermal conductivity", "of": {"temperature_K": 600}, "method": {"name": "the phonons' Boltzmann equation with three-phonon, four-phonon and isotope scattering but none by spins, and wave-like tunnelling between branches, on forces from r²SCAN+rVV10", "program": "The DFT code, phono3py 4.13 and FourPhonon 1.3, with our own scripts for the force constants", "known_error": "In our tests near 300 K, some in PBEsol, crystals that were too anharmonic for this method or had imaginary modes came out at 0.3 to 4 times the measured value."}, "notes": ["The crystal is taken as perfectly ordered, and any mixing of its elements on one kind of site, as in a solid solution, would usually lower the conductivity, and greatly if their masses differ widely.", "The forces are those of the antiferromagnetic state that was calculated, at 0 K. Heat that the spins carry is left out, and so is their scattering of phonons. That scattering would lower the lattice's part, above all where the spins are disordered. In our test at 300 K, MnF₂, MnO and MnTe, and NiO and Fe₂O₃ with a U, came out at 0.7 to 1.4 times their measured conductivities, but Cr₂O₃ at 3.4 times.", "An element's sites are numbered in the order in which the structure lists them.", "Wavevectors q are in the reciprocal axes of the conventional cell.", "The remaining notes are on the crystal's structure and ground state.", "Without a U, the gap in r²SCAN+rVV10 of a compound with moments on an open d shell can be several times too narrow.", "r²SCAN+rVV10 can choose the wrong magnetic order, or give one to a crystal that really has none."], "caution": "Some of these results are doubtful; see the notes after them.", "values": {"conductivity_W_per_m_K": null}, "structure": {"cell": {"a": 7.927, "b": 4.084, "c": 10.723, "beta": 107.77}, "sites": [["Y", "2e", 0.1992, 0.25, 0.1351], ["Mn", "2e", 0.5565, 0.25, 0.6052], ["In", "2e", 0.7919, 0.25, 0.2956], ["Se", "2e", 0.0561, 0.25, 0.8615], ["Se", "2e", 0.2684, 0.25, 0.425], ["Se", "2e", 0.5427, 0.25, 0.8348]], "relaxed_in": "r²SCAN+rVV10", "starting_structure": "a calculated one from the Open Quantum Materials Database"}, "ground_state": {"method": "r²SCAN+rVV10", "program": "dft", "energy_above_hull_meV_per_atom": 70, "magnetic_order": "antiferromagnetic"}, "notes_on_the_results": {"notes": ["The conductivity isn't settled, since in displacements as large as thermal motion's at 600 K the cubic forces are 31.9% of the harmonic ones, and we trust force constants of the lattice at rest only up to 30%. The fitted force constants give no imaginary phonon.", "Its phonons' widths are on average 11.6% of their frequencies, where we trust this perturbation theory only up to 8%. Without four-phonon scattering, whose calculated rates are unsure once they are so high, the mean width would be 6.6%. The solution itself came to 0.40 W/(m K), as a mean over directions. That and the figures below may be far off, and count as no values. In our tests, crystals that were too anharmonic mostly came out at 0.4 to 0.9 times their measured conductivities, but CuI at 4 times. The force constants were fitted to the forces in 118 randomly displaced supercells, with Born charges found by perturbation theory with PBEsol+U, on the crystal as relaxed in that, with a U of 3.9 eV on Mn.", "By direction, the solution came to 0.28 W/(m K) along a, 0.55 along b and 0.31 along c, and its principal values are 0.22, 0.43 and 0.55. The lowest lies 31° from a.", "The heat capacity is 1.49 MJ/(m³ K). In displacements as large as classical thermal motion's, the cubic forces are 32% of the harmonic ones. The strongest bonds set that figure, which says little of a loosely held atom. Over all the modes, most of which carry little heat, the phonons' widths are on average 11.6% of their frequencies, and would be 6.6% without four-phonon scattering. Four-phonon collisions make 33% of the scattering of those that carry the heat.", "Half of the heat is carried by phonons below 28 cm⁻¹, and nine tenths below 150, in a spectrum that reaches 252. Half is carried by free paths of over 1.8 nm, in modes that hold 1.4% of the heat capacity. Half is carried by phonons that are faster than 1.4 km/s, and half by those that live longer than 1.7 ps. These medians follow whichever modes still carry the heat, so more scattering can raise them. Those figures are of the mean over directions. In the worst one, half of the heat is carried by modes that hold 0.17% of the heat capacity, and the carriers' velocities have a median component that way of 1.0 km/s, and their lifetimes a median of 6.6 ps. In the best, those are 3.2%, 0.98 km/s and 0.97 ps.", "By frequency, in steps of 20 cm⁻¹ from zero, the shares of the heat are 37, 19, 10, 6, 10, 5, 2, 2, 3 and 3%, with 3% above 200. By branch, counted from the lowest at each wavevector, the first 6 carry 19, 19, 16, 3, 2 and 2%, and the other 30 together 39%.", "These are the 8 modes with the largest shares of the heat on this mesh of 675 wavevectors, each with its number of equivalent wavevectors, its frequency, speed and lifetime, and their joint share: branch 3 at q = (1/9, 0, 0), ×2, 15 cm⁻¹, 3.1 km/s, 18 ps, 4.5%; branch 2 at q = (0, 1/15, 0), ×2, 12 cm⁻¹, 2.1 km/s, 26 ps, 3.7%; branch 1 at q = (1/9, 0, −1/5), ×2, 11 cm⁻¹, 1.9 km/s, 22 ps, 2.5%; branch 1 at q = (1/9, 0, 0), ×2, 8 cm⁻¹, 1.6 km/s, 36 ps, 2.5%; branch 2 at q = (1/9, 1/15, 0), ×4, 15 cm⁻¹, 2.0 km/s, 12 ps, 2.3%; branch 3 at q = (0, 0, 1/5), ×2, 21 cm⁻¹, 2.9 km/s, 7.9 ps, 2.3%; branch 3 at q = (0, 1/15, 0), ×2, 19 cm⁻¹, 3.2 km/s, 7.4 ps, 2.3%; branch 1 at q = (1/9, 1/15, −1/5), ×4, 13 cm⁻¹, 1.4 km/s, 19 ps, 1.9%. The modes nearest Γ also stand for the longer waves that the mesh misses, so their shares, and those of the lowest frequencies, depend on the mesh. The four-phonon rates are sampled at random, so the lifetime and share of a mode that is scattered mostly that way can be far off.", "It would be 38% higher without four-phonon scattering, the same with one isotope of each element, and 1% lower by relaxation times, which treat every collision as resisting the flow. Tunnelling between modes gives 44% of it, or 0.18 W/(m K), which is left out of the shares of the heat above. Our own correction for the longest sound waves, which phono3py's mesh samples poorly, gives 8% of the conductivity. In grains of 100 nm, whose walls scatter every phonon, it is 0.37 W/(m K), or 92% as much. That includes 0.18 W/(m K) of tunnelling, which was calculated again with the walls' scattering added to the modes' widths. Of the heat in those grains, tunnelling aside, half is carried below 38 cm⁻¹ and nine tenths below 160, and the lowest three branches carry 49%. With tunnelling, the conductivity within such a grain is 0.25 W/(m K) along a, 0.52 along b and 0.29 along c. Tunnelling isn't calculated again for the mean values without four-phonon scattering and with one isotope of each element, but is held at 0.18 W/(m K).", "By the fitted force constants, the lowest optical mode at Γ is 28 cm⁻¹, moving the atoms mostly along a, with 61% of its kinetic energy on In, 21% on Se and 16% on Y; and the lowest mode of the waves that double the cell, at q = (0, 0, 1/2), is 18 cm⁻¹, moving the atoms mostly along a, with 41% of its kinetic energy on Se (20% on Se1 and 18% on Se3), 36% on In and 23% on Y. Under 40 cm⁻¹ the fit can be off by tens of cm⁻¹, and can hide a weak instability. A mode can be low because its atoms are heavy, so these shares needn't show which atom is held most loosely.", "At 600 K its phonons are strongly damped. Heat then also shifts their frequencies, which is left out, and can change the value by a third or more.", "A separate calculation of its harmonic spectrum, by frozen waves, found no imaginary mode at its own wavevectors."]}, "run_times": {"this_property": ["Drawing of randomly displaced supercells: 1 s on 4 vCPUs (Intel Xeon).", "r²SCAN+rVV10 single point, 122 runs (spin-polarised): from 13 s (48 atoms, 4 k-points) to 2.9 min (60 atoms, 2×2×2 k-mesh) on 16 vCPUs, summing to 81 min.", "PBEsol+U single point (12 atoms, 30 k-points, spin-polarised): 26 s on 4 vCPUs (Intel Xeon).", "PBEsol+U relaxation, 2 runs (12 atoms, spin-polarised): 14 s (120 k-points, 2 steps) and 32 s (30 k-points, 9 steps) on 16 vCPUs.", "PBEsol+U single point with band energies, 2 runs (12 atoms, 120 k-points, spin-polarised): 16 s (bands at 29 k-points) and 52 s (bands at 90 k-points) on 16 vCPUs.", "PBEsol+U DFPT permittivity and Born charges with their ground state (12 atoms, 48 k-points, further k-points of its own for the field's response, spin-polarised): 2.4 min on 16 vCPUs (Intel Xeon).", "phono3py and FourPhonon, phonon Boltzmann transport with three-phonon scattering and randomly sampled four-phonon processes, after a fit of force constants to given forces (12 atoms, 675 three-phonon q-points): 6.2 min on 16 vCPUs (AMD EPYC).", "Together these used 24 vCPU-hours."]}}